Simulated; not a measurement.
{"formula": "Cu2InAlTe4", "space_group": "I-42m", "property": "point defect", "of": {"defect": "Mg on In's site"}, "method": {"name": "r²SCAN+rVV10 supercell at one k-point, searched from several starting structures in PBEsol, corrected for its size, and set against HSE06's band edges", "program": "VASP 6.6.1, with our DFT code for the band edges and the permittivity, and pydefect 0.10.1 for the correction", "known_error": "Twenty-four acceptors' levels were 0.26 eV from measured ones on average, and mostly too deep; formation energies were 0.5 eV off for Schottky and Frenkel pairs, nearly all in halides, and a like calculation of neutral oxygen vacancies was 0.8 eV off."}, "notes": ["Charges from +1 to −1 were calculated, in a supercell of 48 atoms whose images lie 11.4 Å apart. There, at one mean-value k-point, away from Γ, VASP relaxed eight defect structures with PBEsol, and then, with r²SCAN+rVV10, the best at each charge that the defect held. A relaxation stops, often at its first step in the second functional, once it is predicted to gain under 4 meV more in the first or 8 meV in the second, and that gain is counted. One that runs out of steps may have up to 50 meV left. The size correction (after Kumagai and Oba) uses a static permittivity of 11.5 to 12.0 by axis.", "Only the nearest neighbours are listed, so longer bonds may be left out.", "The remaining notes are on the crystal's structure and ground state.", "r²SCAN+rVV10 puts Cu's and Ag's filled d levels too high, so such a compound's gap is typically 0.6 to 1.1 eV too narrow, and can close.", "With spin–orbit coupling a gap in r²SCAN+rVV10 is usually too narrow, so it needn't be nearer the real one than the gap without."], "values": {"host_band_gap_eV": 1.19, "stable_charges": [0, -1], "transition_levels": [{"charges": "0/-1", "above_valence_band_eV": 0.05, "below_conduction_band_eV": 1.15, "kind": "shallow acceptor"}], "formation_energy_with_fermi_level_at_valence_band_top_eV": {"0": 0.57, "-1": 0.62}, "formation_energy_with_fermi_level_in_mid_gap_eV": 0.02, "growth_for_these_energies": {"favours_the_defect": "most", "chemical_potentials_from_elements_at_0_K_eV": {"Mg": -1.97, "In": -1.09}, "in_equilibrium_with": ["solid CuInTe₂ from the Materials Project", "solid Cu₅Te₄ from our own calculations", "solid MgTe from the Materials Project", "solid MgTe₂ from the Materials Project"]}}, "structure": {"cell": {"a": 6.1, "c": 12.197}, "sites": [["Cu", "4d", 0, 0.5, 0.25], ["In", "2a", 0, 0, 0], ["Al", "2b", 0, 0, 0.5], ["Te", "8i", 0.2372, 0.2372, 0.3638]], "relaxed_in": "r²SCAN+rVV10", "starting_structure": "a calculated one from the Alexandria database"}, "ground_state": {"method": "r²SCAN+rVV10", "program": "our DFT code", "energy_above_hull_meV_per_atom": 3, "magnetic_order": "none"}, "notes_on_the_results": {"notes": ["Aligned by the mean electrostatic potential, HSE06's valence-band top lies 0.45 eV below r²SCAN+rVV10's, and its conduction-band bottom 0.09 eV above r²SCAN+rVV10's, whose gap is 0.65 eV with the supercell's settings. These values leave out spin–orbit coupling, which narrows the ground state's gap by 0.16 eV. Unless it is said below, a deep level stays put while those edges move, so its depth changes by that edge's shift.", "The level (0/−1) is shallow: no deeper state of its hole was found by a search that began in PBEsol, and a hydrogen-like model with a calculated band mass of 0.48 free-electron masses binds it by roughly 0.046 eV.", "At a charge of −1, it has 4 Te at 2.77 Å, where In had 4 Te at 2.81 Å.", "These energies put the crystal 3 meV per atom above its competing phases of other formulas, which is within the functional's error, so it is taken as level with them, which narrows the chemical potentials' range or fixes them.", "With the Fermi level less than 0.58 eV below the conduction-band bottom its energy is below zero, so it would form until it had pushed the Fermi level back."]}, "run_times": {"this_property": ["Our DFT code, r²SCAN single point, 2 runs (8 atoms): 9 s (75 k-points) and 13 s (200 k-points) on 4 vCPUs (AMD EPYC).", "Our DFT code, r²SCAN single point with band energies, 3 runs (8 atoms): from 9 s (5×5×5 k-mesh, bands at 7 k-points) to 28 s (5×5×5 k-mesh, bands at 70 k-points) on 4 vCPUs, summing to 46 s.", "Our DFT code, HSE06 single point with band energies (8 atoms, 75 k-points, bands at 2 k-points): 67 s on 16 vCPUs (AMD EPYC).", "Our DFT code, r²SCAN DFPT Γ-point phonons, permittivity and Born charges with their ground state (8 atoms, 200 k-points, further k-points of its own for the field's response): 75 s on 16 vCPUs (AMD EPYC).", "pydefect, finite-size charge corrections, 7 runs: 2 to 4 s each on 4 vCPUs (AMD EPYC), summing to 21 s.", "Its runs, timed or not, include those on the perfect crystal, and any on an element, but not those behind its hull of competing phases."]}}